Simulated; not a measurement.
{"formula": "SrLa2Au2", "space_group": "P4/mbm", "property": "plasma frequency and Fermi velocity", "method": {"name": "r²SCAN", "program": "The DFT code and BoltzTraP2 26.3.1", "known_error": "In our tests on 28 metals, its plasma frequencies missed the measured ones by 13% in the median and were mostly too high, most of all in the magnets Fe and FeSn, at 1.7 and 2.6 times the measured."}, "notes": ["BoltzTraP2 interpolated the bands from 476 irreducible k-points. The sums over the Fermi surface are at 300 K, without spin–orbit coupling. The plasma frequency is Drude's, unscreened. All electrons are taken to have one mean free path λ, which isn't calculated. Correlations that make electrons heavier are left out."], "values": {"plasma_frequency_eV": 2.6, "rms_fermi_velocity_1e5_m_per_s": 2.4, "resistivity_times_mean_free_path_1e-16_ohm_m2": 20.0, "lowest_plasma_frequency_eV": 2.5, "highest_plasma_frequency_eV": 2.65, "resistivity_times_mean_free_path_along_best_axis_1e-16_ohm_m2": 19.9, "resistivity_times_mean_free_path_along_worst_axis_1e-16_ohm_m2": 20.2}, "structure": {"cell": {"a": 8.627, "c": 4.051}, "sites": [["Sr", "2a", 0, 0, 0], ["La", "4h", 0.1569, 0.6569, 0.5], ["Au", "4g", 0.3677, 0.8677, 0]], "relaxed_in": "r²SCAN", "starting_structure": "a calculated one from the Alexandria database"}, "ground_state": {"method": "r²SCAN", "program": "dft", "energy_above_hull_meV_per_atom": 56, "magnetic_order": "none"}, "notes_on_the_results": {"notes": ["The plasma frequency is 2.65 eV in the ab plane and 2.50 along c, with a root mean square of 2.60. On their own k-mesh, these sums have 1.35 states per eV and atom at the Fermi level.", "The resistivity times λ is 19.9 × 10⁻¹⁶ Ω m² in the ab plane and 20.2 along c, with a harmonic mean of 20.0."]}, "run_times": {"this_property": ["r²SCAN single point with band energies (10 atoms, 160 k-points, bands at 40 k-points): 39 s on 4 vCPUs (AMD EPYC).", "r²SCAN single point with band energies, 6 runs (10 atoms, 160 k-points): from 9 s (bands at 90 k-points) to 28 s (bands at 320 k-points) on 16 vCPUs (AMD EPYC), summing to 2.1 min.", "BoltzTraP2, band interpolation and Boltzmann transport, 4 runs (10 atoms, 10 bands): from 4 s (40 irreducible k-points) to 6 s (476 irreducible k-points) on 4 vCPUs (AMD EPYC), summing to 19 s.", "Together these used 37 vCPU-minutes."]}}